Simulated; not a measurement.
{"formula": "CoGe", "space_group": "P2_13", "property": "Bader charges", "method": {"name": "r²SCAN, with Bader's analysis of the density", "program": "our DFT code", "known_error": "In our tests on over 100 crystals, our DFT code's and VASP's mean charges of an element differed by 0.01 e in the median, and by about 0.3 e at most, in perchlorates, where our DFT code's match a calculation with all the electrons."}, "notes": ["A Bader charge is not an oxidation state: in a salt it's usually smaller, and in an alloy it also counts how the atoms share the space.", "Our own script averages the atoms' charges, and gives any maximum of the density on a bond between two like atoms of a non-metal or metalloid to those atoms.", "Electrons between the atoms, as in an electride, count as an atom's unless the density has a maximum there.", "The remaining notes are on the crystal's structure and ground state.", "A real form can lie above another if it is made at high pressure or temperature. DFT can also misrank two forms, as r²SCAN puts rutile above anatase, and hcp Co above bcc.", "r²SCAN puts the magnetic metals Cr, Fe and Co too low in energy beside many of their compounds, so one that has been made can seem unstable, most of all where that element is among its competing phases."], "caution": "The crystal's structure or ground state is in some doubt; see the notes after the results.", "values": {"mean_charges_e": {"Co": -0.1, "Ge": 0.1}, "mean_basin_volumes_Å3": {"Co": 11.1, "Ge": 13.1}}, "structure": {"cell": {"a": 4.587}, "sites": [["Co", "4a", 0.1138, 0.1138, 0.1138], ["Ge", "4a", 0.4103, 0.4103, 0.4103]], "relaxed_in": "r²SCAN", "starting_structure": "a calculated one from the Materials Project"}, "ground_state": {"method": "r²SCAN", "program": "our DFT code", "energy_above_hull_meV_per_atom": 84, "magnetic_order": "antiferromagnetic", "kind_of_order_is_decided_in_this_method": false}, "notes_on_the_results": {"notes": ["The remaining notes are on the crystal's structure and ground state.", "The crystal lies 84 meV per atom above another structure of this formula, one built by analogy with a form of NiGe, in space group Pnma.", "The magnetic order is undecided, since the lowest states are too close to rank with confidence. DFT often gives a metal weak moments that the real one lacks, so this one's may not be real.", "In its magnetic order, a distortion strains the crystal by up to 0.5% and shifts atoms by up to 0.02 Å, which is averaged out in the structure that is given."]}, "run_times": {"this_property": ["Our DFT code, r²SCAN single point with Bader charges (16 atoms, 8×8×8 k-mesh, spin-polarised): 80 s on 16 vCPUs (AMD EPYC)."]}}